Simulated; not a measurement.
{"film": "Ru", "face": "Ru(0001)", "precursor": "Ru(CH2CHCH2)2(cod)", "co_reactants": ["NH3", "H2"], "abbreviations": {"cod": "1,5-cyclooctadiene, C8H12"}, "about": "A calculated cycle of thermal atomic layer deposition (ALD), in growth on one face of the film itself, so it says nothing of nucleation on another material. Its values are calculated, and use a measurement only where they say so. The precursor and the process may never have been tried, and volatility wasn't calculated. * marks an adsorbed species, (g) a gas and (s) a solid. Formulas show which atoms are joined, and no multiple bonds.", "caveat": "In rev-vdW-DF2's tests of this slab with Cl, CO and an adatom, a finer k-mesh than the energies' moved an energy of adsorption by up to 0.01 eV (0.5%), a wider cell (where the site was the same) by 0.01 eV (0.6%), and more held layers by 0.07 eV (3.3%), where the percentages are of those energies' mean size.", "series": ["Thermal ALD on Ru(0001) with NH3 and then H2, in which the metal's precursor changes", "Thermal ALD on Ru(0001) from Ru(CH2CHCH2)2(cod), in which the co-reactant changes", "Thermal ALD from Ru(CH2CHCH2)2(cod) and NH3 and then H2, in which the film or its face changes"], "conditions": "Ru(CH2CHCH2)2(cod) at 10 Pa for 2 s, then NH3 at 100 Pa for 10 s, then H2 at 100 Pa for 10 s, each followed by 5 s in vacuum.", "method": {"slab": "The slab was cut from the crystal at rev-vdW-DF2's lattice (a = 2.711, c = 4.276 Å), and is 6.4 Å thick, with its lowest 50% of atoms held.", "dft": "Plane-wave PAW DFT in our DFT code. Each adsorbed fragment and each step was calculated alone on a slab about 11 to 14 Å wide. Learned potentials proposed poses and paths, and rev-vdW-DF2 gave the structures and the adsorbates' harmonic vibrations. r²SCAN+rVV10, optB88-vdW and RPBE are single points on those. optB88-vdW is close kin to rev-vdW-DF2, so their agreement shows little. RPBE has no dispersion, and can leave a molecule unbound on those structures, which acts as a false barrier to its landing, so its kinetics means little for bulky precursors.", "network": "The steps were listed by rule: the loss of each ligand, the scissions of small fragments, chosen transfers of H and of ligands, and the ways to volatile products. A step outside that list may be faster. A metal complex or silane that any of our cycles doses is taken only in the pose in which it lands, even where a step makes it on the face. Some have a form that is lower by 0.2 to about 2 eV, so such a step can be far too slow. A larger ligand breaks down only by the one or two routes that a rough search with the learned potential PET-MAD found easiest, and takes H in one order. That choice matters: for one Ru precursor, adding other cycles' carbon fragments cut the growth 7 to 600 times, and the precursor's own deposition thousands of times.", "rates": "Harmonic transition-state theory, on the adsorbates' own modes less a saddle's lowest, with those under 50 cm⁻¹ raised to that, and ideal gases with their full entropy. There's no tunnelling, and equivalent paths count once. Diffusion and a molecule's landing in its adsorbed state are assumed to have no barrier. An atom joins or leaves a solid, with no barrier, as a bare adatom. On a flat face a lone one usually lies well above the solid, so the last ligand may leave more easily at a real step or island. A metal atom can also do so with one of the face's O, as at a kink, and in a further run with one halogen. Either can give etching, which may or may not be real. Where DFT's layers of a compound film's own elements, or of Al or Zn, gather into islands, atoms also pass straight between those and the solids, which can speed etching as well as growth, though a step's values are a lone adatom's. Other atoms first have to leave theirs.", "simulation": "Our own mean-field rate equations, with 15 sites a nm² and nothing fitted to measurements, ran from the clean face for up to 100 cycles. Residues can go on building up for thousands, so even a growth that isn't marked as still changing may later fall, or stop. By-products never return, one with a metal, Si or B but no C or H leaves no faster than its vapour pressure in that functional allows (where it isn't also a reactant, and the calculated solids and 100 Pa of O2 can make it up; RPBE's is often many powers of ten above the others', and can give false etching), and the face keeps its structure. In a cycle, residues stay on top and block the face, and a solid that their chemical potentials favour is only noted. The precursor was also run by itself, on the steps that all its cycles on this face share, and once more with its metal's carbides, nitrides, oxides and phosphides free to grow and one atomic layer of the film within reach. Any carbon of its own can also become graphite, with no barrier, in a third such run, and in no other. In those three its own O, and its N except on a nitride, are crowded as its other fragments are. No other solid has a surface of its own, so the model can miss the growth of an oxide that ends a real window. The cycles ended sooner only where they repeated exactly, or were very slow to integrate. Any others are marked as still changing if their deposit varied by over 5% plus 0.005 atoms a nm² in the last 30, unless they swing. A swing's mean can depend on the time steps. Bare foreign adatoms that are under 1e-20 a site name no solid, unless the face also holds islands of them, or bare carbon chains.", "crowding": "A fragment's binding weakens as in DFT's layers of it, or of one with the same two or more atoms other than H, and steeply beyond the densest, which a small cell can make too sharp for a large ligand. Any other, and NH3, is raised by the layer's spreading pressure times its van der Waals footprint, and if it's volatile by at most its binding. Any attraction in DFT's layers is left out, unless single atoms gather into islands. A gas with a calculated vapour pressure counts as volatile above 1e-4 Pa, a sharp switch that can itself start or stop the growth. Only this cycle's own layers lend their curves, so another cycle on this face may crowd the same fragment differently. A molecule that may lie on top of the layer takes almost no room, so one that evaporates slowly can pile up past a layer. A metal complex's saddle is raised as its reactants are, and any other by the mean of its two sides. There are no hydrogen bonds between unlike species, so NH3 and H2O are hindered too much. In 5678 of our rev-vdW-DF2 calculations of a fragment or a saddle in a layer of another, made after this rule was chosen, the mean rise was 0.52 eV, and 0.80 eV by this rule, whose mean error was 0.50 eV (77% of the rises' mean size). 40% of those layers were of O, CO, Cl or F, and 75% on pure metals. A full layer can jam, since a step's products need their whole size in it, which can give a false lack of growth. Growth can be very sensitive to those sizes: making one residue 7% smaller cut one cycle's a hundredfold, and giving fragments that differ only in H their own sizes, in place of one, moved some onsets by over 200 K, in several functionals alike. The model also assumes that H crowds only H, that bare metal atoms crowd only each other, that a co-reactant's own O, N, halogen, Si, B, Al or Zn species crowd only each other (but for O beside a halide or oxide precursor), and that all the rest crowd each other. In DFT's layers those groups do crowd each other. The assumption stands in for a real layer's defects and for reactions on top of it, so the groups' amounts can add up to more than a real face holds. One further run has a single group. Where a layer was calculated in two cells, and its lone fragment binds more strongly in the wider one than in the narrower, that gain is left out, as is any smaller repulsion."}, "checks_against_measurements": ["This model missed our pass mark against published processes (70% of each outcome right, and temperatures within 50 K, better than guessing their median and 75% in order). So did an earlier version, whose cases guided its changes. It ran at its own doses, on flat faces, and is fitted to no case, but wasn't built blind to any. Growth counted, self-limited or not, at any temperature that the paper tried, unless one foreign solid stayed favoured. The figures are rev-vdW-DF2's. Its new cases are too few for a pass. Of 6 processes that grew the metal, it grew it in 3, but all of those are just old cases with one more dose. In 6 that grew an oxide or a nitride, it grew no metal, but nothing else either. For 7 precursors, its temperatures of decomposition were a mean 219 K from the published ones (42% of the absolute temperature; +162 K with its sign), or 120 K (23%; +40 K) if their carbon can become graphite, against 85 K for guessing their median. Many of the published ones are only upper bounds, and one is disputed. On the old cases, which are no test of the changes, it grew the metal in 19 of the 24 that did (RPBE in 4, and rev-vdW-DF2 in 2 if every adsorbate crowds every other), and wrongly in 3 of the 11 that didn't. It was off by 78 K (16%; +58 K) in 18 lowest reported temperatures of growth, against 47 K for guessing, and by 267 K (50%; +255 K) in 8 of decomposition, or 126 K (24%; +37 K) with graphite, against 86 K. Temperatures outside 50 to 650 °C count as those ends, and without graphite 9 of the 15 precursors didn't decompose below 650 °C. Most of the processes that grew the metal burn the ligands of Ru, Rh or Ir, and none confirms the model's growth from a chloride, or of a silicide or an aluminide.", "Against the tabulated enthalpies of 26 whole reactions of 12 precursors (halides, carbonyls and RuO₄), for each molecule of precursor, the mean absolute error was 1.57 eV (47% of the mean size) in rev-vdW-DF2, 1.59 (47%) in r²SCAN+rVV10, 1.94 (57%) in optB88-vdW and 1.76 (52%) in RPBE. Every one was too far uphill in every method, so the methods' spread doesn't show this error. VASP repeated three of them in all but RPBE, and was a further 0.05 to 0.36 eV uphill (2% to 13% of the error). In rev-vdW-DF2, 93 differences between them of over 0.3 eV (5.1 on average) were 15% off, and 95% had the right sign. So rev-vdW-DF2 missed our pass mark (0.5 eV and 15%). For 3 that burn two precursors' ligands, the mean absolute error was 5.53 eV (8.9% of the mean size) in rev-vdW-DF2, 4.46 (7.1%) in r²SCAN+rVV10, 5.67 (9.1%) in optB88-vdW and 4.88 (7.8%) in RPBE. So rev-vdW-DF2 missed our pass mark (the same).", "Against 15 barriers of small molecules on Ru, Rh, Ir and NiAl, derived from measurements (three are those of functionals that match molecular beams, one of them RPBE), the mean absolute error was 0.41 eV (46% of the mean size) in rev-vdW-DF2, 0.50 (55%) in r²SCAN+rVV10, 0.35 (39%) in optB88-vdW and 0.16 (18%) in RPBE. On average rev-vdW-DF2 put the 7 from the gas 0.56 eV (77%) too low, the 5 splittings on the surface 0.29 eV (31%) too low and the 3 recombinations 0.28 eV (22%) too high. In rev-vdW-DF2, 29 differences between them of over 0.2 eV (0.87 on average) were 58% off, and 86% had the right sign. So rev-vdW-DF2 missed our pass mark (0.2 eV and 25%, with differences under 50% off and 85% right in sign). RPBE met it. Trends between faces are barely tested. No measured case had a halogen, a precursor or a large ligand, or was on Mo or a silicide.", "Against 9 binding energies of H, O and small molecules on Ru, Rh and Ir, derived from measurements, the mean absolute error was 0.33 eV (29% of the mean size) in rev-vdW-DF2, 0.49 (43%) in r²SCAN+rVV10, 0.33 (29%) in optB88-vdW and 0.29 (25%) in RPBE. In rev-vdW-DF2, all of them were too strong. RPBE's error is mostly that of NH₃ and two alkanes, which it binds too weakly or not at all. In rev-vdW-DF2, 7 differences between them of over 0.2 eV (0.61 on average) were 25% off, and 100% had the right sign. So rev-vdW-DF2 missed our pass mark (0.2 eV and 25%, with differences under 50% off and 85% right in sign). Trends between faces are barely tested. No measured case had a halogen, a precursor or a large ligand, or was on Mo or a compound."], "this_network": {"fragments": 84, "steps": {"with a saddle": 116, "with an estimated top": 4}, "layers": 13}, "how_steps_are_given": "Each functional's list is the reaction energy and the barrier (electronic, in eV), and log10 of the rate constant per second at 200, 300 and 400 °C. All are for the bare face, and count from reactants that lie apart, so crowding changes them. A rate is the constant times each reactant's coverage, and a landing's is for one site at its dose's pressure. The bonds and the prefactor are rev-vdW-DF2's, and the prefactor goes with the electronic barrier at 300 °C. The lists of fastest steps rank only scissions, chosen transfers and desorption, and not additions or most other reverse steps, which may be faster.", "cycle": {"simulation": "rev-vdW-DF2's at 400 °C", "outcome": "self-limited growth, with solid C favoured", "its last cycle's balance for each Ru atom, to two figures, without traces but with side reactions, which an endless supply of gas can make huge": "Ru(CH2CHCH2)2(cod)(g) + 13 NH3(g) → Ru(s) + 13 HCN(g) + 22 H2(g) + 0.15 N2(g) + CH4(g)", "route": "One closed route along that cycle's net flows, for one unit of Ru. Others run beside it, so its net reaction needn't be the balance. On balance this route takes up no H2.", "net": {"reaction": "Ru(CH2CHCH2)2(cod)(g) + 14 NH3(g) → Ru(s) + 14 HCN(g) + 25 H2(g)", "electronic energy, and free energy at 200, 300 and 400 °C with each gas at 1 bar, in eV": {"rev-vdW-DF2": [30.35, 8.93, 5.66, 2.33], "r²SCAN+rVV10": [33.96, 12.54, 9.27, 5.94], "optB88-vdW": [28.86, 7.44, 4.17, 0.84], "RPBE": [27.69, 6.26, 3.0, -0.33]}, "agreement": "The functionals agree on the sign at 300 °C, where they differ by up to 6.27 eV, or 113% of its mean size.", "by_other_methods": {"about": "Enthalpy at 298 K, partly from measurement. The gases and the solid's free atoms are in each method, in Gaussians, with rev-vdW-DF2's vibrations. The atoms condense by their elements' measured enthalpies of sublimation (CRC Handbook, 2000), and a compound forms from its elements in rev-vdW-DF2. It has no spin–orbit coupling, whose lowering of a heavy atom would put deposition further downhill. No rate or simulation uses it. Against the tabulated enthalpies of 12 reductions of gaseous halides and oxides by H₂, the mean absolute error was 0.46 eV (20% of the mean size) in ωB97M-V, 0.55 (23%) in ωB97M(2) and 0.35 (15%) in CCSD(T). So ωB97M-V missed our pass mark (0.5 eV and 15%). On the 26 reactions by which the slabs' methods were checked, the mean absolute error was 0.72 eV (21% of the mean size) in ωB97M-V, 0.85 (25%) in ωB97M(2) and 0.32 (9.4%) in CCSD(T). On the 3 that burn ligands, the mean absolute error was 1.68 eV (2.7% of the mean size) in ωB97M-V, 1.68 (2.7%) in ωB97M(2) and 0.32 (2.1%) in CCSD(T) (on the 1 that gave a value). No scored case had Rh or Ir.", "enthalpy_at_25_°C_eV": {"CCSD(T)": 23.62, "ωB97M-V": 25.09, "ωB97M(2)": 24.73}}}, "doses": [{"dose": "Ru(CH2CHCH2)2(cod)", "sum": "Ru(CH2CHCH2)2(cod)(g) + 2 C* → Ru(s) + 4 CCHCHC* + 7 H2(g)", "steps": [{"step": "Ru(CH2CHCH2)2(cod)(g) → Ru(CH2CHCH2)2(cod)*", "rev-vdW-DF2": [-1.47, 0.0, 3.7, 3.6, 3.6], "r²SCAN+rVV10": [-1.88, 0.0, 3.7, 3.6, 3.6], "optB88-vdW": [-1.45, 0.0, 3.7, 3.6, 3.6], "RPBE": [0.48, 0.48, -5.5, -4.6, -4.0]}, {"step": "Ru(CH2CHCH2)2(cod)* → Ru(CH2CHCH2)(CH2CHCH)(cod)* + H*", "rev-vdW-DF2": [-2.58, 0.21, 11.8, 12.0, 12.2], "r²SCAN+rVV10": [-2.92, 0.23, 11.6, 11.8, 12.0], "optB88-vdW": [-2.2, 0.25, 11.3, 11.6, 11.8], "RPBE": [-1.27, 0.24, 11.5, 11.7, 11.9], "bonds_at_the_saddle": "C–H 1.54 Å", "log10_prefactor": 13.8}, {"step": "Ru(CH2CHCH2)(CH2CHCH)(cod)* → Ru(CH2CHCH2)(cod)* + CH2CHCH*", "rev-vdW-DF2": [-0.14, 0.71, 6.0, 7.4, 8.3], "r²SCAN+rVV10": [-0.21, 0.73, 5.7, 7.2, 8.2], "optB88-vdW": [-0.05, 0.67, 6.4, 7.7, 8.6], "RPBE": [-0.31, 0.48, 8.5, 9.4, 10.1], "bonds_at_the_saddle": "Ru–C 2.96 Å", "log10_prefactor": 13.6}, {"step": "Ru(CH2CHCH2)(cod)* → Ru(cod)* + CH2CHCH2*", "rev-vdW-DF2": [-0.22, 0.23, 11.2, 11.7, 12.0], "r²SCAN+rVV10": [-0.25, 0.27, 10.8, 11.3, 11.7], "optB88-vdW": [-0.23, 0.16, 12.0, 12.3, 12.5], "RPBE": [-0.41, 0.08, 12.8, 13.0, 13.1], "bonds_at_the_saddle": "Ru–C 3.07 Å", "log10_prefactor": 13.7}, {"step": "Ru(cod)* → Ru(cyclo[CCH2CH2CHCHCH2CH2CH])* + H*", "rev-vdW-DF2": [-0.49, 0.21, 11.7, 11.9, 12.0], "r²SCAN+rVV10": [-0.56, 0.21, 11.7, 11.9, 12.0], "optB88-vdW": [-0.36, 0.32, 10.6, 11.0, 11.2], "RPBE": [-0.09, 0.35, 10.3, 10.7, 11.0], "bonds_at_the_saddle": "C–H 1.53 Å", "log10_prefactor": 13.7}, {"step": "Ru(cyclo[CCH2CH2CHCHCH2CH2CH])* → Ru* + cyclo[CCH2CH2CHCHCH2CH2CH]*", "note": "Its top isn't a converged saddle, but is held where a learned potential's was.", "rev-vdW-DF2": [-0.08, 1.02, 2.7, 4.5, 5.8], "r²SCAN+rVV10": [-0.18, 1.01, 2.8, 4.5, 5.8], "optB88-vdW": [0.08, 1.02, 2.7, 4.5, 5.8], "RPBE": [0.38, 1.38, -1.1, 1.3, 3.1], "log10_prefactor": 13.4}, {"step": "cyclo[CCH2CH2CHCHCH2CH2CH]* → cyclo[CCCH2CH2CHCHCH2CH2]* + H*", "rev-vdW-DF2": [-0.56, 0.07, 13.0, 13.1, 13.1], "r²SCAN+rVV10": [-0.59, 0.08, 13.0, 13.1, 13.1], "optB88-vdW": [-0.55, 0.08, 13.0, 13.1, 13.1], "RPBE": [-0.55, 0.06, 13.0, 13.1, 13.1], "bonds_at_the_saddle": "C–H 1.49 Å", "log10_prefactor": 13.7}, {"step": "cyclo[CCCH2CH2CHCHCH2CH2]* → cyclo[CCCH2CH2CHCHCH2CH]* + H*", "rev-vdW-DF2": [-0.34, 0.29, 11.2, 11.5, 11.8], "r²SCAN+rVV10": [-0.36, 0.3, 11.1, 11.4, 11.7], "optB88-vdW": [-0.2, 0.44, 9.6, 10.2, 10.7], "RPBE": [-0.14, 0.49, 9.1, 9.8, 10.3], "bonds_at_the_saddle": "C–H 1.57 Å", "log10_prefactor": 14.1}, {"step": "cyclo[CCCH2CH2CHCHCH2CH]* → cyclo[CCCH2CH2CCHCH2CH]* + H*", "rev-vdW-DF2": [-0.15, 0.31, 11.0, 11.4, 11.7], "r²SCAN+rVV10": [-0.15, 0.32, 10.8, 11.3, 11.6], "optB88-vdW": [-0.11, 0.34, 10.6, 11.1, 11.4], "RPBE": [-0.08, 0.37, 10.3, 10.9, 11.2], "bonds_at_the_saddle": "C–H 1.64 Å", "log10_prefactor": 14.1}, {"step": "cyclo[CCCH2CH2CCHCH2CH]* → cyclo[CCCH2CH2CCCH2CH]* + H*", "rev-vdW-DF2": [-0.38, 0.26, 11.3, 11.7, 11.9], "r²SCAN+rVV10": [-0.47, 0.22, 11.8, 12.1, 12.3], "optB88-vdW": [-0.32, 0.32, 10.7, 11.2, 11.5], "RPBE": [-0.32, 0.32, 10.8, 11.2, 11.5], "bonds_at_the_saddle": "C–H 1.50 Å", "log10_prefactor": 14.0}, {"step": "cyclo[CCCH2CH2CCCH2CH]* → CCH2CH2CCCH2CHC*", "rev-vdW-DF2": [-0.95, 0.44, 8.4, 9.2, 9.7], "r²SCAN+rVV10": [-1.05, 0.43, 8.5, 9.3, 9.8], "optB88-vdW": [-0.97, 0.46, 8.2, 9.0, 9.6], "RPBE": [-1.09, 0.41, 8.7, 9.4, 9.9], "bonds_at_the_saddle": "C–C 1.92 Å", "log10_prefactor": 13.0}, {"step": "CCH2CH2CCCH2CHC* → CCH2CH2CCCHCHC* + H*", "rev-vdW-DF2": [-0.16, 0.68, 7.8, 8.8, 9.5], "r²SCAN+rVV10": [-0.22, 0.69, 7.8, 8.8, 9.5], "optB88-vdW": [-0.06, 0.84, 6.2, 7.4, 8.4], "RPBE": [-0.02, 0.82, 6.4, 7.6, 8.5], "bonds_at_the_saddle": "C–H 1.55 Å", "log10_prefactor": 14.8}, {"step": "CCH2CH2CCCHCHC* → CCHCH2CCCHCHC* + H*", "rev-vdW-DF2": [-0.14, 0.5, 8.7, 9.5, 10.0], "r²SCAN+rVV10": [-0.2, 0.46, 9.1, 9.8, 10.3], "optB88-vdW": [-0.07, 0.58, 7.8, 8.8, 9.4], "RPBE": [0.02, 0.67, 6.9, 8.0, 8.7], "bonds_at_the_saddle": "C–H 1.56 Å", "log10_prefactor": 13.9}, {"step": "CCHCH2CCCHCHC* → CCH2CHC* + CCHCHC*", "rev-vdW-DF2": [-0.5, 0.86, 4.6, 6.2, 7.2], "r²SCAN+rVV10": [-0.59, 0.9, 4.2, 5.8, 6.9], "optB88-vdW": [-0.45, 0.92, 4.1, 5.7, 6.8], "RPBE": [-0.54, 0.88, 4.4, 6.0, 7.0], "bonds_at_the_saddle": "C–C 1.90 Å", "log10_prefactor": 13.7}, {"step": "CCH2CHC* → CCHCHC* + H*", "rev-vdW-DF2": [-0.41, 0.36, 10.3, 10.8, 11.1], "r²SCAN+rVV10": [-0.47, 0.34, 10.6, 11.0, 11.3], "optB88-vdW": [-0.33, 0.46, 9.3, 9.9, 10.4], "RPBE": [-0.29, 0.48, 9.1, 9.8, 10.3], "bonds_at_the_saddle": "C–H 1.50 Å", "log10_prefactor": 14.0}, {"step": "CH2CHCH2* → CH2CHCH* + H*", "rev-vdW-DF2": [-0.32, 0.31, 10.7, 11.1, 11.4], "r²SCAN+rVV10": [-0.4, 0.27, 11.1, 11.4, 11.7], "optB88-vdW": [-0.25, 0.38, 10.0, 10.5, 10.9], "RPBE": [-0.26, 0.36, 10.2, 10.7, 11.0], "bonds_at_the_saddle": "C–H 1.56 Å", "log10_prefactor": 13.8}, {"step": "CH2CHCH* → CH2CHC* + H*", "times": "2", "rev-vdW-DF2": [-0.35, 0.23, 11.4, 11.7, 11.9], "r²SCAN+rVV10": [-0.4, 0.23, 11.4, 11.7, 12.0], "optB88-vdW": [-0.33, 0.25, 11.2, 11.5, 11.8], "RPBE": [-0.34, 0.23, 11.4, 11.7, 11.9], "bonds_at_the_saddle": "C–H 1.57 Å", "log10_prefactor": 13.8}, {"step": "CH2CHC* → CHCHC* + H*", "times": "2", "rev-vdW-DF2": [-0.23, 0.33, 10.7, 11.1, 11.4], "r²SCAN+rVV10": [-0.26, 0.33, 10.7, 11.1, 11.4], "optB88-vdW": [-0.18, 0.38, 10.1, 10.7, 11.0], "RPBE": [-0.17, 0.38, 10.1, 10.7, 11.1], "bonds_at_the_saddle": "C–H 1.59 Å", "log10_prefactor": 14.0}, {"step": "CHCHC* + C* → CCHCHC*", "times": "2", "rev-vdW-DF2": [-0.28, 1.02, 2.0, 3.9, 5.3], "r²SCAN+rVV10": [-0.14, 1.16, 0.5, 2.7, 4.2], "optB88-vdW": [-0.3, 1.04, 1.8, 3.8, 5.1], "RPBE": [-0.34, 1.01, 2.1, 4.0, 5.4], "bonds_at_the_saddle": "C–C 2.00 Å", "log10_prefactor": 12.9}, {"step": "2 H* → H2*, with no saddle by assumption", "times": "7", "note": "Many starts of H2* fell apart as they relaxed on the learned potential PET-MAD, so the simulation lets it split and rejoin with no saddle, beside any path that has one. DFT didn't test that.", "reaction_energy_eV": {"rev-vdW-DF2": 0.71, "r²SCAN+rVV10": 0.77, "optB88-vdW": 0.67, "RPBE": 0.66}}, {"step": "H2* → H2(g)", "times": "7", "rev-vdW-DF2": [0.52, 0.52, 9.1, 9.9, 10.5], "r²SCAN+rVV10": [0.69, 0.69, 7.3, 8.5, 9.3], "optB88-vdW": [0.44, 0.44, 9.9, 10.6, 11.1], "RPBE": [0.28, 0.28, 11.6, 12.0, 12.3], "log10_prefactor": 14.5}, {"step": "Ru* → Ru(s)", "reaction_energy_eV": {"rev-vdW-DF2": -1.34, "r²SCAN+rVV10": -1.37, "optB88-vdW": -1.26, "RPBE": -1.24}}]}, {"dose": "NH3", "sum": "4 CCHCHC* + 14 NH3(g) → 14 HCN(g) + 18 H2(g) + 2 C*", "steps": [{"step": "CCHCHC* → CHCHC* + C*", "times": "4", "rev-vdW-DF2": [0.28, 1.3, -0.4, 1.9, 3.6], "r²SCAN+rVV10": [0.14, 1.3, -0.4, 2.0, 3.6], "optB88-vdW": [0.3, 1.33, -0.7, 1.7, 3.4], "RPBE": [0.34, 1.35, -1.0, 1.5, 3.2], "bonds_at_the_saddle": "C–C 2.00 Å", "log10_prefactor": 13.4}, {"step": "CHCHC* → CCHC* + H*", "times": "4", "rev-vdW-DF2": [0.09, 0.65, 7.6, 8.6, 9.3], "r²SCAN+rVV10": [0.06, 0.66, 7.5, 8.5, 9.2], "optB88-vdW": [0.17, 0.73, 6.7, 7.9, 8.7], "RPBE": [0.14, 0.7, 7.0, 8.1, 8.9], "bonds_at_the_saddle": "C–H 1.67 Å", "log10_prefactor": 14.3}, {"step": "CCHC* → CHC* + C*", "times": "4", "rev-vdW-DF2": [-0.33, 0.91, 4.3, 5.9, 7.1], "r²SCAN+rVV10": [-0.47, 0.86, 4.7, 6.3, 7.4], "optB88-vdW": [-0.3, 0.95, 3.9, 5.6, 6.8], "RPBE": [-0.27, 0.96, 3.7, 5.5, 6.7], "bonds_at_the_saddle": "C–C 1.90 Å", "log10_prefactor": 13.9}, {"step": "NH3(g) → NH3*", "times": "14", "rev-vdW-DF2": [-1.19, 0.0, 5.3, 5.2, 5.2], "r²SCAN+rVV10": [-1.3, 0.0, 5.3, 5.2, 5.2], "optB88-vdW": [-1.17, 0.0, 5.3, 5.2, 5.2], "RPBE": [-0.64, 0.0, 5.3, 5.2, 5.2]}, {"step": "CHC* → CH* + C*", "times": "4", "rev-vdW-DF2": [-0.3, 1.04, 2.1, 3.9, 5.3], "r²SCAN+rVV10": [-0.41, 1.07, 1.8, 3.7, 5.1], "optB88-vdW": [-0.32, 1.03, 2.2, 4.0, 5.4], "RPBE": [-0.26, 1.05, 2.0, 3.9, 5.2], "bonds_at_the_saddle": "C–C 2.12 Å", "log10_prefactor": 13.1}, {"step": "CH* → C* + H*", "times": "4", "rev-vdW-DF2": [0.05, 0.84, 5.2, 6.6, 7.6], "r²SCAN+rVV10": [-0.04, 0.82, 5.4, 6.8, 7.8], "optB88-vdW": [0.11, 0.9, 4.6, 6.1, 7.2], "RPBE": [0.12, 0.9, 4.7, 6.2, 7.2], "bonds_at_the_saddle": "C–H 1.62 Å", "log10_prefactor": 14.1}, {"step": "NH3* + N* → NH2* + NH*", "times": "14", "rev-vdW-DF2": [0.0, 1.21, 0.8, 2.8, 4.2], "r²SCAN+rVV10": [0.01, 1.29, 0.1, 2.2, 3.6], "optB88-vdW": [0.01, 1.22, 0.8, 2.8, 4.2], "RPBE": [0.14, 1.29, 0.0, 2.1, 3.6], "bonds_at_the_saddle": "N–H 1.17 Å, N–H 1.58 Å", "log10_prefactor": 13.5}, {"step": "NH2* → NH* + H*", "times": "14", "rev-vdW-DF2": [-0.68, 0.69, 7.2, 8.2, 9.0], "r²SCAN+rVV10": [-0.77, 0.69, 7.2, 8.2, 9.0], "optB88-vdW": [-0.62, 0.75, 6.6, 7.7, 8.5], "RPBE": [-0.55, 0.79, 6.1, 7.3, 8.2], "bonds_at_the_saddle": "N–H 1.36 Å", "log10_prefactor": 14.3}, {"step": "NH* → H* + N*", "times": "28", "rev-vdW-DF2": [-0.18, 1.07, 3.3, 5.1, 6.3], "r²SCAN+rVV10": [-0.25, 1.1, 3.0, 4.8, 6.1], "optB88-vdW": [-0.13, 1.12, 2.9, 4.7, 6.0], "RPBE": [-0.15, 1.09, 3.2, 5.0, 6.2], "bonds_at_the_saddle": "N–H 1.44 Å", "log10_prefactor": 14.5}, {"step": "C* + N* → CN*", "times": "14", "rev-vdW-DF2": [0.95, 2.32, -10.8, -6.6, -3.6], "r²SCAN+rVV10": [1.06, 2.52, -13.0, -8.4, -5.1], "optB88-vdW": [0.9, 2.32, -10.9, -6.6, -3.6], "RPBE": [0.79, 2.24, -10.0, -5.8, -2.9], "bonds_at_the_saddle": "C–N 1.90 Å", "log10_prefactor": 13.8}, {"step": "CN* + H* → HCN*", "times": "14", "rev-vdW-DF2": [0.1, 0.85, 4.3, 5.9, 7.0], "r²SCAN+rVV10": [0.2, 0.9, 3.7, 5.4, 6.6], "optB88-vdW": [0.11, 0.86, 4.2, 5.8, 6.9], "RPBE": [0.16, 0.84, 4.4, 6.0, 7.1], "bonds_at_the_saddle": "C–H 1.47 Å", "log10_prefactor": 13.4}, {"step": "HCN* → HCN(g)", "times": "14", "rev-vdW-DF2": [2.05, 2.05, -4.6, -0.9, 1.7], "r²SCAN+rVV10": [2.3, 2.3, -7.3, -3.1, -0.2], "optB88-vdW": [1.86, 1.86, -2.7, 0.7, 3.1], "RPBE": [1.21, 1.21, 4.3, 6.4, 8.0], "log10_prefactor": 17.1}, {"step": "2 H* → H2*, with no saddle by assumption", "times": "18", "values": "as above"}, {"step": "H2* → H2(g)", "times": "18", "values": "as above"}]}]}, "competing_reactions": {"fastest_steps_of_each_reactant_and_ligand": {"Ru(CH2CHCH2)2(cod)*": [{"step": "Ru(CH2CHCH2)2(cod)* → Ru(CH2CHCH2)(CH2CCH2)(cod)* + H*", "rev-vdW-DF2": [-2.12, 0.35, 11.9, 12.1, 12.3], "r²SCAN+rVV10": [-2.43, 0.32, 12.2, 12.4, 12.5], "optB88-vdW": [-1.65, 0.52, 10.1, 10.6, 11.0], "RPBE": [-0.76, 1.12, 3.8, 5.4, 6.5], "bonds_at_the_saddle": "C–H 1.38 Å", "log10_prefactor": 15.2}, {"step": "Ru(CH2CHCH2)2(cod)* → Ru(CH2CHCH2)(CH2CHCH)(cod)* + H*", "values": "as above"}, {"step": "Ru(CH2CHCH2)2(cod)* → Ru(CH2CHCH2)(cod)* + CH2CHCH2*", "note": "Its top isn't a converged saddle, but is held where a learned potential's was.", "rev-vdW-DF2": [-2.39, 0.43, 9.5, 10.2, 10.7], "r²SCAN+rVV10": [-2.73, 0.46, 9.3, 10.0, 10.5], "optB88-vdW": [-2.0, 0.44, 9.5, 10.2, 10.7], "RPBE": [-1.31, 0.44, 9.5, 10.2, 10.7], "log10_prefactor": 14.0}, {"step": "Ru(CH2CHCH2)2(cod)* → Ru(CH2CHCH2)2(cod)(g)", "rev-vdW-DF2": [1.47, 1.47, 1.4, 4.2, 6.1], "r²SCAN+rVV10": [1.88, 1.88, -3.0, 0.6, 3.0], "optB88-vdW": [1.45, 1.45, 1.6, 4.3, 6.2], "RPBE": [-0.48, 0.0, 13.0, 13.1, 13.1], "log10_prefactor": 17.1}], "NH3*": [{"step": "NH3* → NH3(g)", "rev-vdW-DF2": [1.19, 1.19, 3.7, 5.6, 7.0], "r²SCAN+rVV10": [1.3, 1.3, 2.4, 4.6, 6.1], "optB88-vdW": [1.17, 1.17, 3.9, 5.8, 7.2], "RPBE": [0.64, 0.64, 9.5, 10.4, 11.1], "log10_prefactor": 16.1}, {"step": "NH3* → NH2* + H*", "rev-vdW-DF2": [-0.18, 1.21, 1.0, 3.0, 4.4], "r²SCAN+rVV10": [-0.24, 1.24, 0.7, 2.8, 4.2], "optB88-vdW": [-0.12, 1.27, 0.4, 2.5, 3.9], "RPBE": [-0.01, 1.36, -0.6, 1.7, 3.2], "bonds_at_the_saddle": "N–H 1.42 Å", "log10_prefactor": 13.7}, {"step": "NH3* + N* → NH2* + NH*", "values": "as above"}], "H2*": [{"step": "H2* → 2 H*", "rev-vdW-DF2": [-0.71, 0.04, 13.0, 13.1, 13.1], "r²SCAN+rVV10": [-0.77, 0.02, 13.0, 13.1, 13.1], "optB88-vdW": [-0.67, 0.05, 13.0, 13.1, 13.1], "RPBE": [-0.66, 0.04, 13.0, 13.1, 13.1], "bonds_at_the_saddle": "H–H 1.18 Å", "log10_prefactor": 13.4}, {"step": "H2* → H2(g)", "values": "as above"}], "CH2CHCH2*": [{"step": "CH2CHCH2* → CH2CHCH* + H*", "values": "as above"}, {"step": "CH2CHCH2* → CH2CCH2* + H*", "rev-vdW-DF2": [-0.11, 0.4, 9.6, 10.3, 10.7], "r²SCAN+rVV10": [-0.1, 0.45, 9.2, 9.9, 10.4], "optB88-vdW": [-0.12, 0.36, 10.1, 10.7, 11.1], "RPBE": [-0.14, 0.32, 10.5, 11.0, 11.3], "bonds_at_the_saddle": "C–H 1.62 Å", "log10_prefactor": 13.8}], "cod*": [{"step": "cod* → cyclo[CCH2CH2CHCHCH2CH2CH]* + H*", "rev-vdW-DF2": [-0.43, 0.15, 12.5, 12.6, 12.7], "r²SCAN+rVV10": [-0.47, 0.15, 12.5, 12.6, 12.7], "optB88-vdW": [-0.38, 0.2, 12.0, 12.2, 12.4], "RPBE": [-0.34, 0.22, 11.8, 12.0, 12.2], "bonds_at_the_saddle": "C–H 1.54 Å", "log10_prefactor": 14.0}, {"step": "cod* → cod(g)", "rev-vdW-DF2": [2.36, 2.36, -7.3, -2.7, 0.5], "r²SCAN+rVV10": [2.85, 2.85, -12.5, -7.0, -3.1], "optB88-vdW": [2.04, 2.04, -3.9, 0.2, 3.0], "RPBE": [0.11, 0.11, 13.0, 13.1, 13.1], "log10_prefactor": 18.1}]}, "the_precursor_alone": {"about": "One dose and purge of the precursor on the clean face at 400 °C, in rev-vdW-DF2's simulation.", "gases_given_off_less_taken_up_per_nm2": {"H2(g)": 9.4, "Ru(CH2CHCH2)2(cod)(g)": -1.2}, "left_on_each_nm2": {"CCHCHC*": 4.4}, "one_of_its_routes": "Ru(CH2CHCH2)2(cod)(g) → Ru(s) + 7/2 CCHCHC* + 15/2 H2(g)", "steps": [{"step": "Ru(CH2CHCH2)2(cod)(g) → Ru(CH2CHCH2)2(cod)*", "values": "as above"}, {"step": "Ru(CH2CHCH2)2(cod)* → Ru(CH2CHCH2)(CH2CCH2)(cod)* + H*", "times": "1/2", "values": "as above"}, {"step": "Ru(CH2CHCH2)2(cod)* → Ru(CH2CHCH2)(CH2CHCH)(cod)* + H*", "times": "1/2", "values": "as above"}, {"step": "Ru(CH2CHCH2)(CH2CCH2)(cod)* → Ru(CH2CHCH2)(cod)* + CH2CCH2*", "times": "1/2", "rev-vdW-DF2": [-0.38, 0.45, 7.4, 8.4, 9.1], "r²SCAN+rVV10": [-0.39, 0.52, 6.7, 7.8, 8.6], "optB88-vdW": [-0.46, 0.32, 8.9, 9.6, 10.1], "RPBE": [-0.69, 0.3, 9.0, 9.7, 10.2], "bonds_at_the_saddle": "Ru–C 3.10 Å", "log10_prefactor": 12.4}, {"step": "Ru(CH2CHCH2)(CH2CHCH)(cod)* → Ru(CH2CHCH2)(cod)* + CH2CHCH*", "times": "1/2", "values": "as above"}, {"step": "Ru(CH2CHCH2)(cod)* → Ru(cod)* + CH2CHCH2*", "values": "as above"}, {"step": "Ru(cod)* → Ru(cyclo[CCH2CH2CHCHCH2CH2CH])* + H*", "values": "as above"}, {"step": "Ru(cyclo[CCH2CH2CHCHCH2CH2CH])* → Ru* + cyclo[CCH2CH2CHCHCH2CH2CH]*", "values": "as above"}, {"step": "cyclo[CCH2CH2CHCHCH2CH2CH]* → cyclo[CCCH2CH2CHCHCH2CH2]* + H*", "values": "as above"}, {"step": "cyclo[CCCH2CH2CHCHCH2CH2]* → cyclo[CCCH2CH2CHCHCH2CH]* + H*", "values": "as above"}, {"step": "cyclo[CCCH2CH2CHCHCH2CH]* → cyclo[CCCH2CH2CCHCH2CH]* + H*", "values": "as above"}, {"step": "cyclo[CCCH2CH2CCHCH2CH]* → cyclo[CCCH2CH2CCCH2CH]* + H*", "values": "as above"}, {"step": "cyclo[CCCH2CH2CCCH2CH]* → CCH2CH2CCCH2CHC*", "values": "as above"}, {"step": "CCH2CH2CCCH2CHC* → CCH2CH2CCCHCHC* + H*", "values": "as above"}, {"step": "CCH2CH2CCCHCHC* → CCHCH2CCCHCHC* + H*", "values": "as above"}, {"step": "CCHCH2CCCHCHC* → CCH2CHC* + CCHCHC*", "values": "as above"}, {"step": "CCH2CHC* → CCHCHC* + H*", "values": "as above"}, {"step": "CH2CHCH2* → CH2CHCH* + H*", "values": "as above"}, {"step": "CH2CCH2* → CH2CCH* + H*", "times": "1/2", "rev-vdW-DF2": [-0.5, 0.41, 9.6, 10.2, 10.7], "r²SCAN+rVV10": [-0.56, 0.44, 9.4, 10.0, 10.5], "optB88-vdW": [-0.38, 0.46, 9.1, 9.8, 10.3], "RPBE": [-0.44, 0.44, 9.3, 10.0, 10.4], "bonds_at_the_saddle": "C–H 1.62 Å", "log10_prefactor": 13.8}, {"step": "CH2CHCH* → CH2CHC* + H*", "times": "3/2", "values": "as above"}, {"step": "CH2CCH* → CH2C* + CH*", "times": "1/2", "rev-vdW-DF2": [-0.5, 0.78, 4.8, 6.2, 7.2], "r²SCAN+rVV10": [-0.6, 0.8, 4.5, 6.0, 7.0], "optB88-vdW": [-0.54, 0.76, 5.0, 6.4, 7.4], "RPBE": [-0.48, 0.77, 4.9, 6.3, 7.3], "bonds_at_the_saddle": "C–C 2.04 Å", "log10_prefactor": 13.1}, {"step": "CH2CHC* → CHCHC* + H*", "times": "3/2", "values": "as above"}, {"step": "CH2C* → CHC* + H*", "times": "1/2", "rev-vdW-DF2": [-0.1, 0.81, 6.2, 7.5, 8.4], "r²SCAN+rVV10": [-0.18, 0.77, 6.6, 7.8, 8.7], "optB88-vdW": [0.03, 0.94, 4.8, 6.3, 7.4], "RPBE": [0.05, 0.93, 4.9, 6.4, 7.4], "bonds_at_the_saddle": "C–H 1.48 Å", "log10_prefactor": 14.6}, {"step": "CHC* → CH* + C*", "times": "1/2", "values": "as above"}, {"step": "CH* → C* + H*", "values": "as above"}, {"step": "CHCHC* + C* → CCHCHC*", "times": "3/2", "values": "as above"}, {"step": "2 H* → H2*, with no saddle by assumption", "times": "15/2", "values": "as above"}, {"step": "H2* → H2(g)", "times": "15/2", "values": "as above"}, {"step": "Ru* → Ru(s)", "values": "as above"}]}, "by_thermodynamics": {"about": "Each reactant's most favourable overall reaction by itself or with the film, whatever its rate, among the calculated solids and this network's gases, by rev-vdW-DF2's free energy at 300 °C.", "Ru(CH2CHCH2)2(cod)": {"reaction": "Ru(CH2CHCH2)2(cod)(g) → Ru(s) + 17/2 C(s) + 11/2 CH4(g)", "electronic energy, and free energy at 200, 300 and 400 °C with each gas at 1 bar, in eV": {"rev-vdW-DF2": [-6.22, -9.61, -10.24, -10.86], "r²SCAN+rVV10": [-6.38, -9.77, -10.4, -11.01], "optB88-vdW": [-6.31, -9.7, -10.33, -10.94], "RPBE": [-6.24, -9.63, -10.26, -10.87]}, "agreement": "The functionals agree on the sign at 300 °C, where they differ by up to 0.16 eV, or 2% of its mean size."}, "NH3": {"reaction": "NH3(g) → 3/2 H2(g) + 1/2 N2(g)", "electronic energy, and free energy at 200, 300 and 400 °C with each gas at 1 bar, in eV": {"rev-vdW-DF2": [0.84, -0.01, -0.12, -0.24], "r²SCAN+rVV10": [0.99, 0.14, 0.03, -0.09], "optB88-vdW": [0.77, -0.08, -0.19, -0.31], "RPBE": [0.8, -0.05, -0.16, -0.28]}, "agreement": "The functionals disagree on the sign at 300 °C, where they differ by up to 0.22 eV, or 176% of its mean size."}, "H2": "none"}, "decomposition_in_the_gas": {"method": "Single points in Gaussian bases in our DFT code, on PBE0-D3(BJ) structures, for the single steps that a search with the learned potential OrbMol-v2 found likeliest. Saddles have transition-state theory's rates, and bonds that break without one a ceiling, from rejoining at every collision. The rates are for 10 Pa of the vapour in 100 Pa of N2, and are forward ones alone, so less is lost where the products rejoin. Surfaces, chains and routes of several steps aren't counted, and can be far faster. Against 5 measured rates of silanes' and aluminium alkyls' eliminations at high pressure, the rates were off by a mean factor of 18.1 in ωB97M-V, 19.8 in PBE0-D3(BJ) and 86.0 in r²SCAN-D4. As free-energy barriers, in ωB97M-V, 8 differences between them of over 0.2 eV (0.68 on average) were 29% off, and 100% had the right sign. So ωB97M-V missed our pass mark (tenfold, with differences under 50% off and 85% right in sign). No transition metal's rate was checked, nor the slowing at low pressure. These rates aren't in the simulation.", "Ru(CH2CHCH2)2(cod)": {"fastest_at_400_°C": "Ru(CH2CHCH2)2(cod) → Ru(CH2CHCH2)2 + cod", "doubts": ["A cyclic diene can pass its hydrogens to the metal and on to another ligand, or lose them as H2, in several steps, which the total lacks.", "Some of these results are doubtful; see the notes after them."], "log10 of a ceiling on the calculated channels' forward rate per second at 200, 300 and 400 °C": {"ωB97M-V": [-3.5, 0.9, 3.9], "PBE0-D3(BJ)": [-3.3, 1.1, 4.2], "r²SCAN-D4": [-2.5, 1.7, 4.6], "ωB97M(2)": [-7.9, -2.9, 0.6], "CCSD(T)": [-6.0, -1.3, 2.0]}, "notes_on_the_results": {"doubts": ["ωB97M-V's energy of Ru(CH2CHCH2)2(cod) → Ru(CH2CHCH2)2 + cod is 29 kJ/mol below CCSD(T)'s 273 (both electronic), so the main value is unsure.", "The energy of Ru(CH2CHCH2)2(cod) → Ru(CH2CHCH2)2 + cod by ωB97M(2) lies 37 kJ/mol outside the other functionals' 244 to 254 (all electronic). Either side may be wrong."]}}, "NH3": {"fastest_at_400_°C": "NH3 → NH2 + H", "log10 of a ceiling on the calculated channels' forward rate per second at 200, 300 and 400 °C": {"ωB97M-V": [-38.2, -29.6, -23.6], "PBE0-D3(BJ)": [-36.8, -28.6, -22.7], "r²SCAN-D4": [-36.3, -28.1, -22.3], "ωB97M(2)": [-38.4, -29.8, -23.8], "CCSD(T)": [-37.9, -29.4, -23.5]}}, "H2": {"fastest_at_400_°C": "H2 → 2 H", "log10 of a ceiling on the calculated channels' forward rate per second at 200, 300 and 400 °C": {"ωB97M-V": [-39.8, -31.6, -25.8], "PBE0-D3(BJ)": [-38.0, -30.1, -24.5], "r²SCAN-D4": [-39.4, -31.3, -25.6], "ωB97M(2)": [-39.8, -31.6, -25.8], "CCSD(T)": [-40.2, -31.9, -26.1]}}}}, "simulated_growth": {"about": "Simulated every 25 °C. Growth is the metal's atoms a nm² in the last cycle, and counts from 0.15. It's unlimited, as in chemical vapour deposition, if it's over 30 or if a dose of the precursor by itself still deposits over a quarter as much after 200 to 1,900 s of it, on the shared steps, which lack any traps or routes that this cycle's add. That deposit may then still be changing, by tenfold or more. What one reactant deposits otherwise is named at about that share, and etching is a net loss of the metal. Such rates assume an endless supply of gas. Self-limited growth needn't be saturated, since the cycle may clear the residues that stop a reactant by itself. A window is where growth is self-limited, the metal's share of the deposit is within 9 at.% of the film's, the precursor doesn't go on depositing with its residues, and no foreign solid is named. One is named only if it's favoured at the end of every dose (in unlimited growth, of the precursor's), among the elements and the incomplete set of compounds, nearly all binary, that were calculated. The face also has to hold over one atom a nm² of each of its foreign elements, even if only in whole ligands, so a solid may be favoured within a window too. Of several, the one that gains most for each of its atoms is named, though another may be more stable. All four functionals put every checked deposition from a halide, a carbonyl or RuO4 too far uphill, by about half of its enthalpy's mean size, so a lack of growth, or etching, may be false even where they agree.", "doubt": "The precursor's carbon has no sink in the model's main runs, so any that stays shuts the face, and limits the growth by assumption. A lack of deposition by the precursor alone, or a window's upper end, is therefore no sign that it's stable. In the other limit, if its carbon can also become graphite with no barrier, which may be too easy, the precursor alone first goes on depositing at 350 °C in rev-vdW-DF2. Only bare C atoms and chains become graphite, so any other fragments can jam the face, and delay that by over 100 K.", "rev-vdW-DF2": {"outcomes": {"50 to 350 °C": "no growth of Ru, with solid C favoured", "375 to 400 °C": "self-limited growth, with solid C favoured", "425 to 650 °C": "self-limited growth"}, "°C": [100, 150, 200, 250, 300, 350, 400], "Ru in a cycle": [0, 0, 0, 0, 0, 0.018, 1.0], "Ru from the precursor alone, with no sink for its carbon": [0, 0, 0, 0, 0, 0, 0], "Ru from the precursor alone, if its residues can form solids, and its carbon graphite, with no barrier": [0.02, 0, 0, 0, 0, 2.2, 2.2], "C left in broken ligands by its first dose": [15, 17, 17, 18, 18, 18, 18], "at_350_°C_where_the_cycles_give_no_growth": {"left_on_each_nm2": {"N*": 5.9, "CCHCHC*": 4.3, "C*": 0.076}, "most_limiting_step": "CH3* + H* → CH4*, in the dose and purge of H2. Its barrier on the bare face is 1.16 eV. Made ten times faster both ways, it raises the growth a few cycles later from 0.018 to 0.51, the most of 41 tried that pile up no residue. Over the last 20 of 200 more cycles the mean growth is 0.51 with that haste, and 0.018 without."}}, "r²SCAN+rVV10": {"outcomes": {"50 to 175 °C": "no growth of Ru, with solid C favoured", "200 to 300 °C": "no growth of Ru", "325 to 375 °C": "no growth of Ru, with solid C favoured", "400 °C": "self-limited growth, with solid C favoured", "425 to 650 °C": "self-limited growth"}, "°C": [100, 150, 200, 250, 300, 350, 400], "Ru in a cycle": [0, 0, 0, 0, 0, 0, 0.67], "Ru from the precursor alone, with no sink for its carbon": [0, 0, 0, 0, 0, 0, 0], "Ru from the precursor alone, if its residues can form solids, and its carbon graphite, with no barrier": [0.0094, 0, 0, 0, 0, 0, 2.2], "C left in broken ligands by its first dose": [15, 17, 17, 17, 18, 18, 18], "at_375_°C_where_the_cycles_give_no_growth": {"left_on_each_nm2": {"N*": 4.5, "CCHCHC*": 3.9, "C*": 0.48}, "most_limiting_step": "CH3* + H* → CH4*, in the dose and purge of H2. Its barrier on the bare face is 1.28 eV. Made ten times faster both ways, it raises the growth a few cycles later from 0.1 to 1.2, the most of 39 tried that pile up no residue. Over the last 20 of 200 more cycles the mean growth is 1.2 with that haste, and 0.1 without."}}, "optB88-vdW": {"outcomes": {"50 to 350 °C": "no growth of Ru, with solid C favoured", "375 to 400 °C": "self-limited growth, with solid C favoured", "425 to 650 °C": "self-limited growth"}, "°C": [100, 150, 200, 250, 300, 350, 400], "Ru in a cycle": [0, 0, 0, 0, 0, 0.1, 1.0], "Ru from the precursor alone, with no sink for its carbon": [0, 0, 0, 0, 0, 0, 0], "Ru from the precursor alone, if its residues can form solids, and its carbon graphite, with no barrier": [0, 0, 0, 0, 0, 2.2, 2.3], "still_changing_in_the_last_cycle": "50 °C", "C left in broken ligands by its first dose": [16, 17, 17, 18, 18, 18, 18], "at_350_°C_where_the_cycles_give_no_growth": {"left_on_each_nm2": {"N*": 5.7, "CCHCHC*": 3.9, "C*": 0.38, "CN*": 0.089}, "most_limiting_step": "CH3* + H* → CH4*, in the dose and purge of H2. Its barrier on the bare face is 1.06 eV. Made ten times faster both ways, it raises the growth a few cycles later from 0.1 to 0.61, the most of 41 tried that pile up no residue. Over the last 20 of 200 more cycles the mean growth is 0.61 with that haste, and 0.1 without."}}, "RPBE": {"outcomes": {"50 to 650 °C": "no growth of Ru"}, "°C": [100, 150, 200, 250, 300, 350, 400], "Ru in a cycle": [0, 0, 0, 0, 0, 0, 0], "Ru from the precursor alone, with no sink for its carbon": [0, 0, 0, 0, 0, 0, 0], "Ru from the precursor alone, if its residues can form solids, and its carbon graphite, with no barrier": [0, 0, 0, 0, 0, 0, 0], "C left in broken ligands by its first dose": [0, 0, 0, 0, 0, 0, 0], "at_400_°C_where_the_cycles_give_no_growth": {"left_on_each_nm2": {"N*": 4.0}, "most_limiting_step": "Ru(CH2CHCH2)2(cod)* → Ru(CH2CHCH2)(CH2CHCH)(cod)* + H*, in the dose and purge of Ru(CH2CHCH2)2(cod). Its barrier on the bare face is 0.24 eV. Made ten times faster both ways, it raises the growth a few cycles later from 0.0002 to 0.0012, the most of 44 tried that pile up no residue. Over the last 20 of 200 more cycles the mean growth is 0.0012 with that haste, and 0.0002 without."}}, "rev-vdW-DF2, if every adsorbate crowds every other": {"50 to 525 °C": "no growth of Ru, with solid C favoured", "550 to 650 °C": "self-limited growth, with solid C favoured"}}, "one_simulated_cycle": {"about": "Cycle 4 of rev-vdW-DF2's simulation at 400 °C, on each nm². Only the largest amounts are given.", "doses": [{"dose": "Ru(CH2CHCH2)2(cod)", "gases_given_off_less_taken_up": {"H2(g)": 6.9, "Ru(CH2CHCH2)2(cod)(g)": -1.0, "HCN(g)": 0.026}, "left_after_its_purge": {"CCHCHC*": 4.4, "N*": 4.0}}, {"dose": "NH3", "gases_given_off_less_taken_up": {"H2(g)": 19, "NH3(g)": -14, "HCN(g)": 11, "N2(g)": 0.16}, "left_after_its_purge": {"N*": 4.8, "C*": 2.4, "CN*": 1.2, "C2*": 0.41, "CCHCHC*": 0.41}}, {"dose": "H2", "gases_given_off_less_taken_up": {"H2(g)": -2.8, "HCN(g)": 1.9, "CH4(g)": 1.0, "NH3(g)": 0.11, "C2H4(g)": 0.0056}, "left_after_its_purge": {"N*": 4.0, "C*": 3.2}}]}, "simulated_window_up_to_400_°C": {"rev-vdW-DF2": "none", "r²SCAN+rVV10": "none", "optB88-vdW": "none", "RPBE": "none", "agreement": "No functional has one.", "rev-vdW-DF2, if every adsorbate crowds every other": "none", "self-limited growth, without the window's other conditions": {"rev-vdW-DF2": "375 to 400 °C", "r²SCAN+rVV10": "400 °C", "optB88-vdW": "375 to 400 °C", "RPBE": "none"}}}